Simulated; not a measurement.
{"formula": "C14H11CrNO2", "space_group": "P-1", "property": "band gap", "method": {"name": "HSE06, without phonons or spin–orbit coupling, but for the values that name the coupling", "program": "dft", "known_error": ""}, "notes": ["HSE06's band edges were sought on its k-mesh, at points where the ground state's bands lie at or near their edges, and where its own levels pointed to a narrower gap. So a place that symmetry doesn't fix is usually taken from those bands, and is only rough.", "Coordinates of k are in the reciprocal axes of the conventional cell."], "values": {"band_gap_eV": 2.77, "gap_type": "indirect, but nearly direct", "valence_top_at": "near k = (−0.11, 0.38, 0.06)", "conduction_bottom_at": "near k = (0.13, 0, 0.33)", "least_direct_gap_eV": 2.8, "least_direct_gap_at": "near k = (0.2, −0.07, 0.25)", "band_gap_with_spin_orbit_eV": 2.77}, "structure": {"cell": {"a": 7.48, "b": 8.264, "c": 9.599, "alpha": 90.41, "beta": 111.61, "gamma": 92.77}, "sites": [["N", "2i", 0.0955, 0.0042, 0.2699], ["H", "2i", 0.0181, 0.4031, 0.2436], ["H", "2i", 0.2646, 0.8002, 0.7424], ["H", "2i", 0.2545, 0.0531, 0.5932], ["H", "2i", 0.2696, 0.8154, 0.9266], ["H", "2i", 0.2822, 0.3561, 0.5924], ["H", "2i", 0.2968, 0.077, 0.0542], ["H", "2i", 0.3162, 0.3808, 0.0482], ["H", "2i", 0.323, 0.5186, 0.821], ["H", "2i", 0.3599, 0.9029, 0.3397], ["H", "2i", 0.3784, 0.423, 0.3423], ["H", "2i", 0.4493, 0.8354, 0.6082], ["Cr", "2i", 0.0579, 0.2193, 0.7651], ["C", "2i", 0.0024, 0.1442, 0.2428], ["C", "2i", 0.0898, 0.6921, 0.1446], ["C", "2i", 0.1001, 0.2952, 0.2674], ["C", "2i", 0.0988, 0.6925, 0.4047], ["C", "2i", 0.2144, 0.8703, 0.8165], ["C", "2i", 0.2801, 0.1233, 0.6952], ["C", "2i", 0.2809, 0.0455, 0.8261], ["C", "2i", 0.2895, 0.0165, 0.3214], ["C", "2i", 0.2941, 0.2951, 0.6945], ["C", "2i", 0.2996, 0.3061, 0.3219], ["C", "2i", 0.3024, 0.1375, 0.9561], ["C", "2i", 0.3134, 0.3093, 0.9526], ["C", "2i", 0.3174, 0.3877, 0.8241], ["C", "2i", 0.3954, 0.1629, 0.3493], ["O", "2i", 0.1883, 0.632, 0.0908], ["O", "2i", 0.1966, 0.6282, 0.5127]], "relaxed_in": "r²SCAN+rVV10", "starting_structure": "a measured one from the Crystallography Open Database"}, "ground_state": {"method": "r²SCAN+rVV10", "program": "dft", "energy_above_hull_meV_per_atom": 282, "band_gap_eV": 1.99, "magnetic_order": "none"}, "notes_on_the_results": {"notes": ["Spin–orbit coupling doesn't change the gap in r²SCAN on this structure, and so is taken not to change HSE06's."]}, "run_times": {"this_property": ["HSE06 single point with band energies (58 atoms, 3×3×3 k-mesh, bands at 10 k-points): 66 s on 32 vCPUs (Intel Xeon).", "r²SCAN single point, 2 runs (58 atoms): 7 s (3×3×3 k-mesh) and 29 s (72 k-points) on 16 vCPUs.", "r²SCAN single point with band energies, 2 runs (58 atoms, 3×3×3 k-mesh): 11 s (bands at 53 k-points) and 46 s (bands at 108 k-points) on 16 vCPUs.", "r²SCAN+SOC single point with band energies (58 atoms, 3×3×3 k-mesh, with a search for the band edges over many further k-points): 37 s on 16 vCPUs (Intel Xeon).", "Together these used 70 vCPU-minutes.", "Of these, the runs added for a study of the band edges with spin–orbit coupling (methods run: r²SCAN, r²SCAN+SOC) used 35 vCPU-minutes.", "A calculation may also rest on runs that weren't added for it."]}}